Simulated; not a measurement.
{"formula": "Dy4Rh7Ge6", "space_group": "Im-3m", "property": "plasma frequency and Fermi velocity", "method": {"name": "r²SCAN", "program": "Our DFT code and BoltzTraP2 26.3.1", "known_error": "In our tests on 28 metals, its plasma frequencies missed the measured ones by 13% in the median and were mostly too high, most of all in the magnets Fe and FeSn, at 1.7 and 2.6 times the measured."}, "notes": ["BoltzTraP2 interpolated the bands from 195 irreducible k-points. The sums over the Fermi surface are at 300 K, without spin–orbit coupling. The plasma frequency is Drude's, unscreened. All electrons are taken to have one mean free path λ, which isn't calculated. Correlations that make electrons heavier are left out.", "The remaining notes are on the crystal's structure and ground state.", "Dy is calculated as trivalent, with its 4f electrons held in the core, so their moment and levels are left out. Its PAW file is pslibrary's, regenerated with an added f projector that was set by agreement with VASP."], "values": {"plasma_frequency_eV": 2.79, "rms_fermi_velocity_1e5_m_per_s": 3.06, "resistivity_times_mean_free_path_1e-16_ohm_m2": 21.0}, "structure": {"cell": {"a": 8.34}, "sites": [["Dy", "8c", 0.25, 0.25, 0.25], ["Rh", "2a", 0, 0, 0], ["Rh", "12d", 0.25, 0, 0.5], ["Ge", "12e", 0.3226, 0, 0]], "relaxed_in": "r²SCAN", "starting_structure": "a calculated one from the Materials Project"}, "ground_state": {"method": "r²SCAN", "program": "our DFT code", "energy_above_hull_meV_per_atom": 0, "magnetic_order_without_4f_moments": "none"}, "notes_on_the_results": {"notes": ["On their own k-mesh, these sums have 0.55 states per eV and atom at the Fermi level."]}, "run_times": {"this_property": ["Our DFT code, r²SCAN single point with band energies (17 atoms, 6×6×6 k-mesh, bands at 20 k-points): 19 s on 4 vCPUs (AMD EPYC).", "Our DFT code, r²SCAN single point with band energies, 6 runs (17 atoms, 6×6×6 k-mesh): from 6 s (bands at 35 k-points) to 44 s (bands at 320 k-points) on 16 vCPUs (AMD EPYC), summing to 2.7 min.", "BoltzTraP2, band interpolation and Boltzmann transport, 4 runs (17 atoms, 7 bands): from 2 s (35 irreducible k-points) to 4 s (195 irreducible k-points) on 4 vCPUs (AMD EPYC), summing to 13 s.", "Together these used 46 vCPU-minutes."]}}